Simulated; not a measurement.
{"formula": "CaGa2", "space_group": "P6/mmm", "property": "plasma frequency and Fermi velocity", "method": {"name": "r²SCAN", "program": "The DFT code and BoltzTraP2 26.3.1", "known_error": "In our tests on 28 metals, its plasma frequencies missed the measured ones by 13% in the median and were mostly too high, most of all in the magnets Fe and FeSn, at 1.7 and 2.6 times the measured."}, "notes": ["BoltzTraP2 interpolated the bands from 240 irreducible k-points. The sums over the Fermi surface are at 300 K, without spin–orbit coupling. The plasma frequency is Drude's, unscreened. All electrons are taken to have one mean free path λ, which isn't calculated. Correlations that make electrons heavier are left out.", "The remaining notes are on the crystal's structure and ground state.", "A real form can lie above another if it is made at high pressure or temperature. DFT can also misrank two forms, as r²SCAN puts rutile above anatase, and hcp Co above bcc."], "caution": "The crystal's structure or ground state is in some doubt; see the notes after the results.", "values": {"plasma_frequency_eV": 4.48, "rms_fermi_velocity_1e5_m_per_s": 6.14, "resistivity_times_mean_free_path_1e-16_ohm_m2": 16.4, "lowest_plasma_frequency_eV": 4.34, "highest_plasma_frequency_eV": 4.56, "resistivity_times_mean_free_path_along_best_axis_1e-16_ohm_m2": 15.9, "resistivity_times_mean_free_path_along_worst_axis_1e-16_ohm_m2": 16.6}, "structure": {"cell": {"a": 4.243, "c": 4.391}, "sites": [["Ca", "1a", 0, 0, 0], ["Ga", "2d", "1/3", "2/3", 0.5]], "relaxed_in": "r²SCAN", "starting_structure": "a calculated one from the Materials Project"}, "ground_state": {"method": "r²SCAN", "program": "dft", "energy_above_hull_meV_per_atom": 20, "magnetic_order": "none"}, "notes_on_the_results": {"notes": ["The plasma frequency is 4.56 eV in the ab plane and 4.34 along c, with a root mean square of 4.48. On their own k-mesh, these sums have 0.47 states per eV and atom at the Fermi level.", "The resistivity times λ is 16.6 × 10⁻¹⁶ Ω m² in the ab plane and 15.9 along c, with a harmonic mean of 16.4.", "The remaining notes are on the crystal's structure and ground state.", "The crystal lies 20 meV per atom above another structure of this formula, one from the Materials Project in space group P6_3/mmc."]}, "run_times": {"this_property": ["r²SCAN single point with band energies, 3 runs (3 atoms, 9×9×9 k-mesh): from 6 s (bands at 96 k-points) to 8 s (bands at 320 k-points) on 4 vCPUs (AMD EPYC), summing to 21 s.", "BoltzTraP2, band interpolation and Boltzmann transport, 2 runs (3 atoms, 3 bands): 5 s (240 irreducible k-points) and 6 s (96 irreducible k-points) on 4 vCPUs (AMD EPYC).", "Together these used 2.1 vCPU-minutes."]}}